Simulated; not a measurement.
{"formula": "Ni2PdS4", "space_group": "Fd-3m", "property": "plasma frequency and Fermi velocity", "method": {"name": "r²SCAN", "program": "The DFT code and BoltzTraP2 26.3.1", "known_error": "In our tests on 28 metals, its plasma frequencies missed the measured ones by 13% in the median and were mostly too high, most of all in the magnets Fe and FeSn, at 1.7 and 2.6 times the measured."}, "notes": ["BoltzTraP2 interpolated the bands from 45 irreducible k-points. The sums over the Fermi surface are at 300 K, without spin–orbit coupling. The plasma frequency is Drude's, unscreened. All electrons are taken to have one mean free path λ, which isn't calculated. Correlations that make electrons heavier are left out.", "These are the figures of the magnetic order that is given, and can change much with that order."], "caution": "The crystal's structure or ground state is in some doubt; see the notes after the results.", "values": {"plasma_frequency_eV": 3.01, "rms_fermi_velocity_1e5_m_per_s": 3.5, "resistivity_times_mean_free_path_1e-16_ohm_m2": 20.3, "spin_polarisation_of_current_percent": 31}, "structure": {"origin_choice": 2, "cell": {"a": 9.632}, "sites": [["Ni", "16c", 0, 0, 0], ["Pd", "8b", 0.375, 0.375, 0.375], ["S", "32e", 0.2359, 0.2359, 0.2359]], "relaxed_in": "r²SCAN", "starting_structure": "a calculated one from the Alexandria database"}, "ground_state": {"method": "r²SCAN", "program": "dft", "energy_above_hull_meV_per_atom": 49, "magnetic_order": "ferromagnetic", "kind_of_order_is_decided_in_this_method": false}, "notes_on_the_results": {"notes": ["The mean plasma frequency is 2.43 eV for the majority spin and 1.77 eV for the minority spin, which add in squares. In these sums the two spins have 0.31 and 0.14 states per eV and atom, with root-mean-square velocities of 3.41 and 3.69 × 10⁵ m/s. With one relaxation time, the current's spin polarisation is 31%, in favour of the majority spin.", "The remaining notes are on the crystal's structure and ground state.", "The magnetic order is undecided, since the lowest states are too close to rank with confidence. DFT often gives a metal weak moments that the real one lacks, so this one's may not be real."]}, "run_times": {"this_property": ["r²SCAN single point with band energies, 3 runs (14 atoms, 432 k-points, spin-polarised): from 10 s (bands at 20 k-points) to 45 s (bands at 320 k-points) on 16 vCPUs (AMD EPYC), summing to 68 s.", "BoltzTraP2, band interpolation and Boltzmann transport, 2 runs (14 atoms): 5 s (15 bands, 20 irreducible k-points) and 5 s (16 bands, 45 irreducible k-points) on 4 vCPUs (AMD EPYC).", "Together these used 19 vCPU-minutes."]}}